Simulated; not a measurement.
{"formula": "Mg2Au4ZnGe", "space_group": "R-3m", "property": "optical response and colour of a metal", "method": {"name": "r²SCAN", "program": "dft", "known_error": "In our tests on 21 metals, its reflectance near 633 nm missed the measured one by 4 percentage points in the median, but by 19 to 28 in copper, TiN and AuAl₂, and in an earlier test by 38 in VN."}, "notes": ["The spectrum is that of independent particles, without local fields or spin–orbit coupling. The free electrons' damping isn't calculated, but taken as 0.1 eV. The transitions between bands are smeared by 0.1 eV, and their lifetimes, which would smooth peaks and dips, are left out.", "A reflectance is a flat surface's at normal incidence, and the colour is that of its mirror reflection in daylight. They and ε are means over polarisations. The film is free-standing and has that mean ε, and the sunlight is AM1.5G. The sphere is far smaller than the wavelength, and a value for a range is a mean over photon energy. The dip is the lowest clear local minimum from 390 to 750 nm, and its place is only rough.", "r²SCAN puts the filled d bands of Au too high, so any transitions from them begin too low, in a true metal by some tenths of an eV.", "The lowest plasmon is taken as the first energy at which ε₁ rises through zero with an ε₂ under 2, or under 5 if that zero is sharp. The strongest peak of energy loss can lie far higher. Over 8 eV ε₁ often grazes zero, so the plasmon can be many eV wide, and another zero could have counted. Its energy hasn't been tested against measurement."], "values": {"unscreened_plasma_energy_of_free_electrons_eV": 6.45, "least_unscreened_plasma_energy_over_polarisations_eV": 6.0, "polarisation_of_plasmon_and_onset": "across c", "lowest_plasmon_eV": 12.09, "interband_onset_eV": null, "reflectance_percent": {"450 nm": 78, "550 nm": 76, "633 nm": 73, "650 nm": 73}, "permittivity_at_633_nm": {"ε1": -20, "ε2": 32}, "dip_in_reflectance": {"wavelength_nm": 740, "reflectance_percent": 71}, "interband_ε2": {"0.5 eV": 66, "0.75 eV": 59, "1 eV": 49, "1.25 eV": 41, "1.5 eV": 41, "2 eV": 30, "3 eV": 8.1, "5 eV": 3.6}, "plasmonic_quality_−ε1/ε2_at_633_nm": 0.63, "colour_CIELAB": {"L*": 89, "a*": -1, "b*": -2, "C*": 2}, "sunlight_absorbed_by_an_opaque_piece_percent": 25, "daylight_through_a_10_nm_film_percent": 13, "width_of_hyperbolic_range_eV": 0.0, "absorption_of_a_small_sphere_in_water_um2_per_um3": {"400 to 700 nm": 8.8, "700 to 1350 nm": 3.0}, "mean_interband_ε2_from_800_to_2500_nm": 51}, "structure": {"cell": {"a": 4.577, "c": 22.649}, "sites": [["Mg", "6c", 0, 0, 0.249], ["Au", "6c", 0, 0, 0.1207], ["Au", "6c", 0, 0, 0.37], ["Zn", "3a", 0, 0, 0], ["Ge", "3b", 0, 0, 0.5]], "relaxed_in": "r²SCAN", "starting_structure": "a calculated one from the Alexandria database"}, "ground_state": {"method": "r²SCAN", "program": "dft", "energy_above_hull_meV_per_atom": 85, "magnetic_order": "none"}, "notes_on_the_results": {"notes": ["The free electrons' plasma energy is 6.45 eV (6.7 across c and 6.0 along c). The plasmon is given for light polarised across c, where the crystal conducts best. That polarisation's ε₁ first rises through zero at 9.65 eV, but with an ε₂ of 2.4 that is too damped to count as a plasmon. With such a loss a zero counts only if its width is under a fifth of its energy, and this one's width is 9.45 eV. The lowest zero that is sharp, or has little loss, is the plasmon at 12.09 eV.", "For light polarised across c, the ε₂ of the transitions between bands is already over 1 at 0.3 eV, the lowest energy that is looked at, so no onset is given. A clear window, in which it stays under 1 just above the plasmon, is looked for only where the plasmon lies under 5 eV.", "At 633 nm, depending on the polarisation, it reflects 72% across c and 76% along c, a contrast of 5 points by the unrounded values.", "The absorption of a small sphere of it in water has no strong, clear peak between 0.5 and 5 eV, but rises to 128 μm² per μm³ by 5 eV. The sphere's plasmon needs ε₁ near −3.5 and a small ε₂."]}, "run_times": {"this_property": ["r²SCAN single point with independent-particle optics (8 atoms, 500 k-points, 103 bands, k·p interpolation between the k-points): 64 s on 4 vCPUs (AMD EPYC)."]}}